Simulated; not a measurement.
{"formula": "MgCrNi6", "space_group": "P4/mmm", "property": "Bader charges", "method": {"name": "r²SCAN, with Bader's analysis of the density", "program": "our DFT code", "known_error": "In our tests on over 100 crystals, our DFT code's and VASP's mean charges of an element differed by 0.01 e in the median, and by about 0.3 e at most, in perchlorates, where our DFT code's match a calculation with all the electrons."}, "notes": ["Sites are numbered by element in the order of the structure's list, and are given only where an element's atoms differ by 0.05 e or more.", "A Bader charge is not an oxidation state: in a salt it's usually smaller, and in an alloy it also counts how the atoms share the space.", "Our own script averages the atoms' charges, and gives any maximum of the density on a bond between two like atoms of a non-metal or metalloid to those atoms.", "Electrons between the atoms, as in an electride, count as an atom's unless the density has a maximum there.", "The remaining notes are on the crystal's structure and ground state.", "r²SCAN puts the magnetic metals Cr, Fe and Co too low in energy beside many of their compounds, so one that has been made can seem unstable, most of all where that element is among its competing phases.", "r²SCAN can give a metal moments that are too large, or that the real one lacks, and can choose the wrong order."], "structure": {"cell": {"a": 3.558, "c": 7.124}, "sites": [["Mg", "1a", 0, 0, 0], ["Cr", "1b", 0, 0, 0.5], ["Ni", "1c", 0.5, 0.5, 0], ["Ni", "1d", 0.5, 0.5, 0.5], ["Ni", "4i", 0, 0.5, 0.259]], "relaxed_in": "r²SCAN", "starting_structure": "a calculated one, made by putting other elements into a structure from the Materials Project or the Crystallography Open Database and relaxing it with the learned potential PET-OMat"}, "values": {"mean_charges_e": {"Mg": 1.58, "Cr": 0.87, "Ni": -0.41}, "charges_of_unlike_sites_e": {"Ni1": -0.54, "Ni2": -0.27, "Ni3": -0.41}, "mean_basin_volumes_Å3": {"Mg": 4.8, "Cr": 9.6, "Ni": 12.6}}, "ground_state": {"method": "r²SCAN", "program": "our DFT code", "energy_above_hull_meV_per_atom": 48, "magnetic_order": "ferrimagnetic"}, "run_times": {"this_property": ["Our DFT code, r²SCAN single point with Bader charges (8 atoms, 968 k-points, spin-polarised): 85 s on 4 vCPUs (AMD EPYC)."]}}